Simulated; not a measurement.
{"material": "amorphous Al₆₂Si₂₁B₁₇ oxynitride with 47% N", "nominal_atomic_percent": {"Al": 26.96, "B": 7.39, "N": 26.56, "O": 29.95, "Si": 9.13}, "how_its_cells_were_made": "The learned potential PET-MAD-S 1.6 cooled 6 melts of about 100 atoms (starting temperature 3900 to 4200 K) at 110 to 120 K/ps, with its pressure corrected to DFT's, to 45% of their starting temperature, and then to 300 K in a few ps. VASP, in r²SCAN+rVV10 without spin, then relaxed each glass's atoms and volume at 0 K. Springs kept the hot anions from pairing. So fast a quench leaves more disorder than a real glass has, and the composition may really crystallise or unmix.", "cell": "Number 6 of 6. One cell's values scatter about the glass's.", "atoms_in_the_cell": {"Al": 26, "B": 7, "N": 27, "O": 29, "Si": 10}, "structure": {"method": "A learned potential's quench, last relaxed in r²SCAN+rVV10 by our DFT code.", "cubic_cell_side_angstrom": 10.319, "positions_angstrom": {"Al": [[6.06, 9.82, 1.28], [2.68, 2.89, 4.88], [2.0, 7.98, 8.01], [0.58, 3.14, 6.3], [9.98, 8.76, 6.04], [1.56, 4.65, 1.54], [5.87, 0.1, 3.87], [7.88, 3.96, 7.06], [8.77, 0.99, 6.93], [3.74, 5.63, 3.9], [1.07, 8.2, 0.6], [8.37, 0.98, 1.72], [4.97, 2.91, 3.83], [6.0, 1.57, 6.39], [5.44, 4.99, 6.21], [8.24, 6.44, 4.99], [1.25, 2.47, 10.22], [8.25, 5.54, 9.94], [1.74, 0.4, 7.6], [8.0, 7.47, 7.85], [3.72, 3.99, 0.1], [3.25, 9.07, 2.61], [3.4, 2.25, 7.81], [6.86, 6.47, 2.14], [4.63, 9.67, 8.22], [0.14, 2.44, 2.98]], "B": [[4.79, 7.78, 4.67], [3.53, 1.08, 10.2], [10.06, 9.31, 8.55], [3.85, 8.77, 0.01], [8.02, 10.27, 9.28], [4.41, 5.63, 1.54], [2.86, 2.35, 1.98]], "N": [[4.2, 4.07, 5.01], [0.25, 5.45, 2.52], [3.75, 2.21, 0.79], [4.41, 10.16, 10.12], [2.9, 8.35, 0.94], [1.76, 4.3, 10.06], [7.93, 1.16, 8.57], [8.2, 6.92, 3.27], [8.21, 8.03, 6.09], [0.89, 3.39, 4.45], [7.37, 0.42, 5.86], [8.65, 8.98, 8.82], [4.74, 5.52, 0.15], [9.86, 5.68, 5.3], [7.73, 9.99, 0.35], [0.87, 8.81, 9.22], [2.11, 1.97, 6.5], [9.2, 7.03, 0.53], [1.08, 4.63, 7.26], [2.43, 1.3, 9.19], [3.29, 4.91, 2.07], [7.04, 6.94, 9.31], [7.51, 5.02, 1.22], [10.26, 10.16, 7.32], [1.47, 2.67, 1.76], [0.28, 8.29, 2.25], [8.2, 4.03, 8.85]], "O": [[6.59, 8.04, 1.24], [9.19, 2.69, 6.53], [10.24, 9.61, 4.63], [5.22, 1.43, 4.79], [6.24, 3.26, 2.81], [4.78, 9.93, 2.54], [4.98, 6.55, 5.18], [3.36, 2.29, 3.28], [3.56, 3.87, 8.43], [7.08, 0.32, 2.68], [6.29, 3.24, 6.73], [2.51, 6.44, 8.53], [7.51, 2.32, 0.65], [9.89, 2.12, 10.04], [8.76, 2.77, 2.62], [2.11, 5.85, 4.52], [6.03, 8.92, 7.42], [7.27, 5.31, 5.98], [5.77, 8.84, 4.83], [9.32, 6.3, 7.93], [9.97, 0.69, 2.51], [5.21, 5.82, 7.75], [0.86, 7.54, 6.67], [4.5, 7.99, 9.3], [5.18, 6.16, 2.6], [4.75, 1.1, 7.56], [3.7, 7.97, 3.92], [2.98, 9.36, 7.46], [2.01, 10.17, 3.12]], "Si": [[6.92, 9.15, 6.09], [8.38, 2.52, 9.52], [7.93, 8.17, 0.08], [7.48, 3.54, 1.86], [2.17, 4.88, 8.52], [0.16, 5.99, 6.83], [0.7, 5.17, 4.16], [9.58, 6.87, 2.24], [5.35, 6.48, 9.2], [0.48, 9.69, 3.14]]}}, "density": {"method": "The volume that VASP's r²SCAN+rVV10 gave after the learned potential's quench.", "known_error": "It was 4% from the measured density (root mean square) in 45 oxide glasses and dense films.", "g_per_cm3": 2.87}, "thermal_conductivity": {"method": "Calculated by the harmonic theory of Allen and Feldman, in r²SCAN+rVV10 without spin, by our plane-wave PAW DFT code. That relaxed the cell's atoms again at its volume, to 0.003 eV/Å, and found its force constants by perturbation theory, at 500 eV and Γ. They were interpolated to 4×4×4 wavevectors, with the long-ranged forces of the Born charges. A mode's diffusivity sums its couplings to the others by the heat flux, and we gave that sum's delta function a Gaussian's standard deviation of 1.7 meV, which is four spacings of the lower half of the modes. The modes have Bose–Einstein statistics, and the structure is frozen at every temperature. Anharmonicity, the long free paths of sound waves, any electrons' heat and a film's interfaces are left out.", "known_error": "It usually reads low, and it failed its check on films. For about 55 bulk oxide glasses at room temperature, it gave a median 0.8 of the measured value, and 0.65 to 1.1 for eight in ten. About a quarter of those were measured as diffusivities, which we multiplied by our own heat capacities. For 19 oxide and nitride films the median was 0.8 too, but that range was 0.5 to 1.6, and it predicted the changes between one laboratory's films no better than assuming none. In–Zn and In–Ga–Zn oxides read 0.45 to 0.75, and no oxide of Hf or Zr could be checked. Other temperatures are nearly unchecked, and the cold values can be much lower still, as Si₃N₄'s was at 100 K.", "at_300_k_w_per_m_k": 1.27, "along_x_y_and_z_at_300_k_w_per_m_k": [1.23, 1.32, 1.27], "by_temperature_w_per_m_k": {"100 K": 0.505, "150 K": 0.787, "200 K": 1.0, "250 K": 1.16, "300 K": 1.27, "400 K": 1.43, "500 K": 1.52, "600 K": 1.57}}, "dielectric_response": {"method": "Perturbation theory in r²SCAN+rVV10 by our DFT code, on a shifted 2×2×2 mesh, with the ions' part from the harmonic modes at Γ. One soft mode can dominate that part in a cell.", "known_error": "These weren't themselves checked against measurements. In 356 oxide cells both constants were a median 2% above those of a method in VASP, whose static constant erred by about 25% against measured oxides. That one was 1.6 to 1.8 times too high for five of nine films with much La or Zr, and only 0.4 to 0.6 of the four highest measured constants, those of Nb₂O₅, SrTa₂O₆, LaLuO₃ and a bismuth borate.", "electronic_dielectric_constant": 3.29, "static_dielectric_constant": 8.98, "mean_born_charges_e": {"Al": 2.73, "B": 1.98, "N": -2.23, "O": -1.94, "Si": 3.15}}, "run_times": ["r²SCAN+rVV10 relaxation, perturbation theory with a field and Allen–Feldman sums in our DFT code (99 atoms): 344 s on 16 vCPUs (AMD EPYC)."]}